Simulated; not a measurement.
{"formula": "CuNb2O6", "space_group": "Pbcn", "property": "electric field gradients and quadrupole couplings", "method": {"name": "r²SCAN", "program": "dft", "known_error": "In our tests on 74 crystals, none a known magnet or with a U, 83 quadrupole couplings lay typically 10% from the measured ones, but small ones can be far off, and in four salts with nearly degenerate d orbitals Fe's Mössbauer splittings were mostly 1.6 to 3 times too large."}, "notes": ["The gradients are for atoms at rest. Vzz is the tensor's principal value of largest size. A coupling is the size of eQVzz/h, for the isotope's tabulated quadrupole moment Q (Stone, IAEA, INDC(NDS)-0833, 2021). A site's number counts its element's sites in the structure's order.", "The gradients are those of the magnetic state, whose order, uneven filling of the orbitals or slight distortion can give a site a gradient or an asymmetry that the structure's symmetry forbids. Where it makes a site's atoms differ, the largest is given. An NQR line leaves out the hyperfine field of that order, which would split it.", "The remaining notes are on the crystal's structure and ground state.", "r²SCAN can choose the wrong magnetic order, or give one to a crystal that really has none."], "caution": "Some of these results are doubtful; see the notes after them.", "values": {"sites": {"Cu": {"Vzz_1e21_V_per_m2": -15.8, "asymmetry": 0.03, "Vzz_axis": "at 88° to its shortest bond (to O)", "isotope": "63Cu", "quadrupole_coupling_size_MHz": 84.2, "highest_NQR_line_MHz": 42.1}, "Nb": {"Vzz_1e21_V_per_m2": 3.95, "asymmetry": 0.29, "isotope": "93Nb", "quadrupole_coupling_size_MHz": 30.5, "highest_NQR_line_MHz": 5.05}, "O1": {"Vzz_1e21_V_per_m2": 3.24, "asymmetry": 0.28, "isotope": "17O", "quadrupole_coupling_size_MHz": 2.01, "highest_NQR_line_MHz": 0.593}, "O2": {"Vzz_1e21_V_per_m2": 4.46, "asymmetry": 0.9, "isotope": "17O", "quadrupole_coupling_size_MHz": 2.76, "highest_NQR_line_MHz": 0.742}, "O3": {"Vzz_1e21_V_per_m2": -3.62, "asymmetry": 0.65, "isotope": "17O", "quadrupole_coupling_size_MHz": 2.24, "highest_NQR_line_MHz": 0.628}}}, "structure": {"cell": {"a": 14.133, "b": 5.605, "c": 5.138}, "sites": [["Cu", "4c", 0, 0.1694, 0.25], ["Nb", "8d", 0.1594, 0.3151, 0.7106], ["O", "8d", 0.0843, 0.09, 0.8449], ["O", "8d", 0.0919, 0.399, 0.3918], ["O", "8d", 0.2408, 0.3687, 0.0366]], "relaxed_in": "r²SCAN", "starting_structure": "a measured one from the Crystallography Open Database"}, "ground_state": {"method": "r²SCAN", "program": "dft", "energy_above_hull_meV_per_atom": 6, "magnetic_order": "antiferromagnetic"}, "notes_on_the_results": {"notes": ["By Löwdin's projections, Cu's d orbitals hold 9.24 electrons, and dxy + dx²−y² − (dxz + dyz)/2 − dz² is −0.65, with z along the axis of Vzz. These counts move charge from anions to cations, so they compare only between sites with like neighbours, and to about 0.03 electron. A positive imbalance makes Vzz more positive, but uneven p orbitals, which aren't counted, often outweigh it.", "Where the asymmetry is near 1, Vzz's sign and axis say little.", "The remaining notes are on the crystal's structure and ground state.", "Without a U, the gap in r²SCAN of a compound with moments on an open d shell can be several times too narrow."]}, "run_times": {"this_property": ["r²SCAN single point with electric field gradients (36 atoms, 100 k-points, spin-polarised): 68 s on 16 vCPUs (AMD EPYC).", "r²SCAN single point (36 atoms, 100 k-points, spin-polarised): 1.9 min on 16 vCPUs (Intel Xeon).", "Together these used 49 vCPU-minutes."]}}